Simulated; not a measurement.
{"formula": "Cu2ZnSiTeS3", "space_group": "Cm", "property": "point defect", "of": {"defect": "F on S's site", "site": ["S", "2a", 0.8618, 0, 0.7052]}, "method": {"name": "r²SCAN supercell at one k-point, searched from several starting structures in PBEsol, corrected for its size, and set against HSE06's band edges", "program": "VASP 6.6.1, with our DFT code for the band edges and the permittivity, and pydefect 0.10.1 for the correction"}, "notes": ["Charges from +1 to −1 were calculated, in a supercell of 48 atoms whose images lie 10.1 Å apart. There, at one mean-value k-point, away from Γ, VASP relaxed twelve defect structures with PBEsol, and then, with r²SCAN, the best at each charge that the defect held. A relaxation stops, often at its first step in the second functional, once it is predicted to gain under 4 meV more in the first or 8 meV in the second, and that gain is counted. One that runs out of steps may have up to 50 meV left. The size correction (after Kumagai and Oba) uses a static permittivity of 9.5 to 10.7 by axis. Of two sites it is on the one that is lowest at a charge of +1, by 0.09 eV in PBEsol. Its other charges were started only there, and on another site its levels may differ.", "Only the nearest neighbours are listed, so longer bonds may be left out.", "The remaining notes are on the crystal's structure and ground state.", "r²SCAN puts Cu's and Ag's filled d levels too high, so such a compound's gap is typically 0.6 to 1.1 eV too narrow, and can close."], "caution": "Some of these results are doubtful; see the notes after them.", "structure": {"cell": {"a": 7.723, "b": 7.565, "c": 6.612, "beta": 124.77}, "sites": [["Cu", "4b", 0, 0.2187, 0], ["Zn", "2a", 0.4912, 0, 0.46], ["Si", "2a", 0.9632, 0, 0.4617], ["Te", "2a", 0.3554, 0, 0.7403], ["S", "2a", 0.8618, 0, 0.7052], ["S", "4b", 0.3581, 0.2681, 0.2246]], "relaxed_in": "r²SCAN", "starting_structure": "a calculated one from the Open Quantum Materials Database"}, "values": {"host_band_gap_eV": 1.85, "stable_charges": [1, -1], "transition_levels": [{"charges": "+1/-1", "above_valence_band_eV": 1.14, "below_conduction_band_eV": 0.7}], "formation_energy_with_fermi_level_at_valence_band_top_eV": {"+1": 0.7, "-1": 2.99}, "formation_energy_with_fermi_level_in_mid_gap_eV": 1.62, "growth_for_these_energies": {"favours_the_defect": "most", "chemical_potentials_from_elements_at_0_K_eV": {"F": -4.18, "S": -1.05}, "in_equilibrium_with": ["the phases into which the crystal would decompose, in its place", "solid Cu₄Si from our own calculations", "solid SiS₂ from the Materials Project", "solid ZnTe from the Materials Project", "solid Cu₃SiTe₄ from Alexandria", "solid Cu₂ZnSiS₄ from the Materials Project", "solid SiF₄ from the Materials Project"]}}, "ground_state": {"method": "r²SCAN", "program": "our DFT code", "energy_above_hull_meV_per_atom": 50, "magnetic_order": "none"}, "notes_on_the_results": {"notes": ["Aligned by the mean electrostatic potential, HSE06's valence-band top lies 0.56 eV below r²SCAN's, and its conduction-band bottom 0.11 eV above r²SCAN's, whose gap is 1.18 eV with the supercell's settings. These values leave out spin–orbit coupling, which hardly changes the ground state's gap. Unless it is said below, a deep level stays put while those edges move, so its depth changes by that edge's shift.", "The level (+1/−1) takes more than one electron at once (negative U), and there the charge 0 lies 0.67 eV higher by a hydrogen-like estimate.", "At a charge of +1, it has 1 Si at 1.62 Å, where S had 1 Si at 2.16 Å, 2 Cu at 2.30 Å and 1 Zn at 2.35 Å (of which 2 Cu are now 3.54 Å away and 1 Zn is now 2.89 Å away), and lies 0.8 Å off the site. At a charge of −1, it has 1 Zn at 2.07 Å and 2 Cu at 2.14 Å, where S had 1 Si at 2.16 Å, 2 Cu at 2.30 Å and 1 Zn at 2.35 Å (of which 1 Si is now 3.04 Å away), and lies 1.0 Å off the site, and one Zn atom has moved 0.8 Å towards the defect's site.", "These energies put the crystal 50 meV per atom above its competing phases of other formulas, so it is taken as level with them, which narrows the chemical potentials' range or fixes them.", "F₂ is taken as no richer than at 1000 K and 1 bar, and all else is at 0 K. No growth is in equilibrium with so unstable a crystal. Its own atoms' chemical potentials are on average 0.05 eV higher than those that are used, and one element's may be many times that, which would shift the formation energies, but not the levels."], "on_the_method": {"known_error": "Twenty donors' levels were 0.15 eV from measured ones on average, but the seven deeper than 0.1 eV were 0.4 off and the worst 1.4; formation energies were 0.5 eV off for Schottky and Frenkel pairs, nearly all in halides, and a like calculation of neutral oxygen vacancies was 0.8 eV off."}}, "run_times": {"this_property": ["Our DFT code, r²SCAN single point (8 atoms, 60 k-points): 8 s on 4 vCPUs (AMD EPYC).", "Our DFT code, HSE06 single point with band energies (8 atoms, 100 k-points, bands at 3 k-points): 75 s on 16 vCPUs (AMD EPYC).", "Our DFT code, r²SCAN single point with band energies (8 atoms, 128 k-points, bands at 4 k-points): 14 s on 4 vCPUs (AMD EPYC).", "Our DFT code, r²SCAN DFPT Γ-point phonons, permittivity and Born charges with their ground state (8 atoms, 128 k-points, further k-points of its own for the field's response): 55 s on 16 vCPUs (AMD EPYC).", "pydefect, finite-size charge corrections, 12 runs: 2 to 3 s each on 4 vCPUs, summing to 25 s.", "Its runs, timed or not, include those on the perfect crystal, and any on an element, but not those behind its hull of competing phases."]}}